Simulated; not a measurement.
{"formula": "TaSe2", "space_group": "R3m", "property": "one free layer's structure and bands, and the energy to peel it off the crystal", "of": {"layer": "kind 1 of 2"}, "method": {"name": "r²SCAN+rVV10", "program": "dft", "known_error": "In our tests its exfoliation energies lay within the wide scatter of measurements for three crystals and 35% under the one measurement for a fourth, and of gapless layers only graphene has been compared, whose work function it put 0.3 eV too low."}, "notes": ["The layer's values leave out spin–orbit coupling.", "The crystal has layers of more than one kind, which stay unlike when they are free, so the energies and the spacing are their means.", "The shortest contact between the crystal's layers is Se–Se.", "The layer was relaxed with about 14 Å of vacuum between its images, keeping its symmetry, and wasn't tested for distortions or unstable vibrations. Its cell is converged to about 0.3% by its stress, with any steps made between relaxations in fixed cells.", "The space group and the ground state are the bulk crystal's, as are the sizes of the errors in the later notes, though their warnings about the method hold for the layer too."], "caution": "The crystal's structure or ground state is in some doubt; see the notes after the results.", "values": {"exfoliation_energy_meV_per_Å2": 24.4, "exfoliation_energy_meV_per_atom": 85, "layer_band_gap_eV": 0.0, "layer_states_at_fermi_level_per_eV_per_atom": 0.57, "layer_work_function_eV": 4.78, "layer_magnetic_order": "none", "layer_thickness_between_outermost_nuclei_Å": 3.26, "layer_strain_when_freed_percent": 0.6, "layer_spacing_in_the_crystal_Å": 6.36, "shortest_contact_between_layers_Å": 3.64}, "structure": {"free_layer": {"layer_group_in_its_standard_setting": "p-3m1", "cell": {"a": 3.491, "b": 3.491, "gamma": 120.0}, "columns": ["element", "x", "y", "height_Å"], "atoms": [["Ta", 0.0, 0.0, 0.0], ["Se", 0.3333, 0.6667, -1.631], ["Se", 0.6667, 0.3333, 1.631]], "relaxed_in": "r²SCAN+rVV10"}, "bulk_crystal": {"cell": {"a": 3.469, "c": 38.144}, "sites": [["Ta", "3a", 0, 0, 0], ["Ta", "3a", 0, 0, 0.1662], ["Se", "3a", 0, 0, 0.2903], ["Se", "3a", 0, 0, 0.4561], ["Se", "3a", 0, 0, 0.543], ["Se", "3a", 0, 0, 0.7097]], "relaxed_in": "r²SCAN+rVV10", "starting_structure": "a calculated one from the Materials Project"}}, "ground_state": {"method": "r²SCAN+rVV10", "program": "dft", "energy_above_hull_meV_per_atom": 9, "magnetic_order": "ferromagnetic"}, "notes_on_the_results": {"notes": ["The crystal has moments, but this kind of layer has none when it's free.", "The remaining notes are on the crystal's structure and ground state.", "The crystal lies 9 meV per atom above another structure of this formula, a measured one (COD 2310532) in space group P6_3/mmc.", "DFT often gives a metal weak moments that the real one lacks, so this one's may not be real.", "The ground state leaves out spin–orbit coupling, which is strong on Ta, and can change or remove the moments, and with them the order and any gap."]}, "run_times": {"this_property": ["r²SCAN+rVV10 single point, 9 runs (6 atoms, 1,536 k-points, spin-polarised): 2.0 to 3.4 min each on 16 vCPUs (AMD EPYC), summing to 25 min.", "r²SCAN+rVV10 single point, 6 runs (3 atoms, 256 k-points, cell with vacuum): from 14 s to 1.9 min (spin-polarised) on 4 vCPUs, summing to 5.9 min.", "r²SCAN+rVV10 relaxation in a fixed cell, 6 runs (3 atoms, 256 k-points, cell with vacuum): from 28 s (3 steps) to 3.2 min (spin-polarised, 3 steps) on 4 vCPUs, summing to 7.3 min.", "r²SCAN+rVV10 single point with band energies, 3 runs (3 atoms, 256 k-points, cell with vacuum): from 12 s (bands at 168 k-points) to 48 s (bands at 16 k-points, spin-polarised) on 4 vCPUs (Intel Xeon), summing to 1.7 min.", "r²SCAN+rVV10 single point with band energies (3 atoms, 256 k-points, bands at 135 k-points, spin-polarised, cell with vacuum): 25 s on 16 vCPUs (AMD EPYC).", "Together these used 7.8 vCPU-hours."]}}